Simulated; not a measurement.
{"formula": "InHf2(PO4)3", "space_group": "R-3c", "property": "lattice thermal conductivity", "of": {"temperature_K": 600}, "method": {"name": "the phonons' Boltzmann equation with three-phonon, four-phonon and isotope scattering, and wave-like tunnelling between branches, on forces from r²SCAN", "program": "The DFT code, phono3py 4.13 and FourPhonon 1.3, with our own scripts for the force constants", "known_error": "In our tests near 300 K, some in PBEsol, crystals that were too anharmonic for this method or had imaginary modes came out at 0.3 to 4 times the measured value."}, "notes": ["The crystal is taken as perfectly ordered, and any mixing of its elements on one kind of site, as in a solid solution, would usually lower the conductivity, and greatly if their masses differ widely.", "Wavevectors q are in the reciprocal axes of the conventional cell.", "The values leave out spin–orbit coupling.", "The remaining notes are on the crystal's structure and ground state.", "The gap in r²SCAN is typically 20 to 30% too narrow, by our tests."], "caution": "Some of these results are doubtful; see the notes after them.", "structure": {"cell": {"a": 8.69, "c": 24.248}, "sites": [["In", "6b", 0, 0, 0], ["Hf", "12c", 0, 0, 0.1508], ["P", "18e", 0.2855, 0, 0.25], ["O", "36f", 0.0262, 0.2, 0.9014], ["O", "36f", 0.0508, 0.2125, 0.2001]], "relaxed_in": "r²SCAN", "starting_structure": "a guess, made by putting other elements into another crystal's structure, and relaxing or resizing it with learned potentials"}, "values": {"conductivity_W_per_m_K": null}, "ground_state": {"method": "r²SCAN", "program": "dft", "energy_above_hull_meV_per_atom": 0, "magnetic_order": "none"}, "notes_on_the_results": {"notes": ["The conductivity isn't settled, since the calculation gives its phonons a mean width of 15.5% of their frequencies, counting none as over 100%, which is too wide for the method, whose limit is 8%. That width may be the method's error, since the crystal has stiff bonds, with phonons up to 1223 cm⁻¹, and where such bonds swing, as in a molecular ion, this method can overstate four-phonon scattering. Without four-phonon scattering, whose calculated rates are unsure once they are so high, the mean width would be 5.7%. The fitted force constants give no imaginary phonon.", "The solution itself came to 0.84 W/(m K), as a mean over directions. That and the figures below may be far off, and count as no values. In our tests, crystals that were too anharmonic mostly came out at 0.4 to 0.9 times their measured conductivities, but CuI at 4 times. The force constants were fitted to the forces in 40 randomly displaced supercells, with Born charges found by perturbation theory with r²SCAN.", "By direction, the solution came to 0.83 W/(m K) in the plane of a and b, and 0.87 along c.", "The heat capacity is 2.45 MJ/(m³ K). In displacements as large as classical thermal motion's, the cubic forces are 18% of the harmonic ones. The strongest bonds set that figure, which says little of a loosely held atom. Over all the modes, most of which carry little heat, the phonons' widths are on average 15.5% of their frequencies, and would be 5.7% without four-phonon scattering. Four-phonon collisions make 44% of the scattering of those that carry the heat.", "Half of the heat is carried by phonons below 110 cm⁻¹, and nine tenths below 358, in a spectrum that reaches 1223 and whose widest gap runs from 644 to 1013. Half is carried by free paths of over 0.51 nm, in modes that hold 5.1% of the heat capacity. Half is carried by phonons that are faster than 2.0 km/s, and half by those that live longer than 0.29 ps. These medians follow whichever modes still carry the heat, so more scattering can raise them.", "By frequency, in steps of 100 cm⁻¹ from zero, the shares of the heat are 46, 32, 5, 10, 2 and 3%, with 3% above 600. By branch, counted from the lowest at each wavevector, the first 6 carry 6, 7, 0, 0, 2 and 2%, and the other 102 together 84%.", "These are the 8 modes with the largest shares of the heat on this mesh of 225 wavevectors, each with its number of equivalent wavevectors, its frequency, speed and lifetime, and their joint share: branch 9 at q = (1/5, 0, 0), ×6, 58 cm⁻¹, 5.0 km/s, 0.55 ps, 3.1%; branch 1 at q = (0, 0, 1/3), ×2, 18 cm⁻¹, 3.5 km/s, 5.5 ps, 2.4%; branch 2 at q = (0, 0, 1/3), ×2, 18 cm⁻¹, 3.5 km/s, 5.5 ps, 2.4%; branch 1 at q = (1/5, 0, 0), ×6, 25 cm⁻¹, 2.1 km/s, 1.8 ps, 1.9%; branch 2 at q = (1/5, 0, 0), ×6, 30 cm⁻¹, 2.1 km/s, 1.6 ps, 1.7%; branch 2 at q = (0, 1/5, 1/3), ×6, 26 cm⁻¹, 2.0 km/s, 1.8 ps, 1.3%; branch 2 at q = (1/5, 0, 1/3), ×6, 29 cm⁻¹, 1.6 km/s, 2.1 ps, 1.1%; branch 16 at q = (1/5, 1/5, 1/3), ×12, 99 cm⁻¹, 3.3 km/s, 0.33 ps, 1.0%. The modes nearest Γ also stand for the longer waves that the mesh misses, so their shares, and those of the lowest frequencies, depend on the mesh. The four-phonon rates are sampled at random, so the lifetime and share of a mode that is scattered mostly that way can be far off.", "It would be 30% higher without four-phonon scattering, the same with one isotope of each element, and the same by relaxation times. Tunnelling between modes gives 77% of it, or 0.65 W/(m K), which is left out of the shares of the heat above. In grains of 100 nm, whose walls scatter every phonon, it is 0.84 W/(m K), or 100% as much. That includes 0.65 W/(m K) of tunnelling, which was calculated again with the walls' scattering added to the modes' widths. Of the heat in those grains, tunnelling aside, half is carried below 111 cm⁻¹ and nine tenths below 359, and the lowest three branches carry 12%. With tunnelling, the conductivity within such a grain is 0.83 W/(m K) along a, 0.83 along b and 0.87 along c. Tunnelling isn't calculated again for the mean values without four-phonon scattering and with one isotope of each element, but is held at 0.65 W/(m K).", "By the fitted force constants, the lowest optical mode at Γ is 33 cm⁻¹, moving the atoms mostly perpendicular to c, with 95% of its kinetic energy on In; and the lowest mode of the waves that double the cell, at q = (0, 1/2, 1), is 28 cm⁻¹, moving the atoms mostly perpendicular to c, with 95% of its kinetic energy on In. Under 40 cm⁻¹ the fit can be off by tens of cm⁻¹, and can hide a weak instability. A mode can be low because its atoms are heavy, so these shares needn't show which atom is held most loosely.", "At 600 K its phonons are strongly damped. Heat then also shifts their frequencies, which is left out, and can change the value by a third or more. The widths and the four-phonon share may be too high, and the conductivity too low, since the crystal has stiff bonds, with phonons up to 1223 cm⁻¹, and where such bonds swing, as in a molecular ion, this method can overstate four-phonon scattering.", "A separate calculation of its harmonic spectrum, by frozen waves, found no imaginary mode at its own wavevectors."]}, "run_times": {"this_property": ["Drawing of randomly displaced supercells: 3 s on 4 vCPUs (AMD EPYC).", "r²SCAN single point, 44 runs: from 10 s (108 atoms, 2 k-points) to 59 s (180 atoms, 4 k-points) on 16 vCPUs (AMD EPYC), summing to 18 min.", "r²SCAN DFPT permittivity and Born charges with their ground state (36 atoms, 25 k-points, further k-points of its own for the field's response): 25 s on 16 vCPUs (AMD EPYC).", "phono3py and FourPhonon, phonon Boltzmann transport with three-phonon scattering and randomly sampled four-phonon processes, after a fit of force constants to given forces (36 atoms, 225 three-phonon q-points): 12 min on 16 vCPUs (AMD EPYC).", "Together these used 7.9 vCPU-hours."]}}